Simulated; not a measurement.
{"formula": "La2SnSi", "space_group": "P2_1/m", "property": "relaxed structure and formation energy", "method": {"name": "r²SCAN", "program": "dft", "known_error": "On alloys and other crystals with few anions or none in our tests, it missed measured formation enthalpies by 0.05 eV per atom and volumes by 1.5% on average. Its competing phases and elements may have used any of our builds. Put on one zero, their energies agreed within 0.13 meV per atom in nine of ten, but about one magnetic run in fifty ended in another state."}, "notes": ["A learned potential took the relaxation's first steps, and DFT finished it. No distortion of lower symmetry was looked for, except any that an order of spins or orbitals brings, so the crystal may be unstable against one.", "The values with spin–orbit coupling rest on a further run, with no atom moved and the spins started along c. All the others leave it out.", "The hull is built from a list of measured and predicted phases of these elements, in the same method. Most of those were relaxed by a learned potential and then loosely by DFT, which in a few left the potential's cell as it was.", "The states at the Fermi level are averaged over about 0.1 eV.", "A label such as La1 counts that element's sites, in the structure's order.", "The formation energy is relative to double hcp La, grey Sn and diamond Si.", "Our list of phases has no other structure of this formula, so none was compared.", "r²SCAN puts grey tin, the reference for Sn, about 0.1 eV per atom too far below white tin, the metal (against the real difference in Mehl et al., arXiv:2010.07168). So a metal's formation energy can be about 0.1 eV too high for each Sn atom, as our fit to measured intermetallics also finds, with a wide scatter. That changes its energy above the hull only where elemental Sn is a competing phase."], "caution": "Some of these results are doubtful; see the notes after them.", "values": {"formation_energy_eV_per_atom": -0.822, "energy_above_hull_meV_per_atom": 42, "cohesive_energy_eV_per_atom": 4.77, "band_gap_eV": 0.0, "states_at_fermi_level_per_eV_per_atom": 0.57, "unenhanced_sommerfeld_coefficient_mJ_per_K2_per_mol_of_atoms": 1.33, "density_g_per_cm3": 6.05, "volume_Å3_per_atom": 29.14, "magnetic_order": "antiferromagnetic", "kind_of_order_is_decided_in_this_method": true, "net_moment_μB_per_formula_unit": 0.0, "formation_energy_with_spin_orbit_eV_per_atom": -0.825, "band_gap_with_spin_orbit_eV": 0.0, "states_at_fermi_level_with_spin_orbit_per_eV_per_atom": 0.57, "dimensions_of_bonding": 3, "is_polar": false, "nearest_neighbours_Å": {"Sn–Si": 2.79, "La–Si": 3.17}, "neighbours": {"La1": "3 Si (2 at 3.17 and 1 at 3.52 Å), 4 Sn (2 at 3.32, 1 at 3.34 and 1 at 3.40 Å) and 4 La (2 at 3.86 and 2 at 4.06 Å)", "La2": "4 Si (2 at 3.18, 1 at 3.26 and 1 at 3.58 Å), 3 Sn (2 at 3.32 and 1 at 3.42 Å) and 6 La (2 at 3.92, 2 at 3.99 and 2 at 4.06 Å)", "Sn": "2 Si at 2.79 Å (98° apart) and 7 La at 3.32 to 3.42 Å", "Si": "2 Sn at 2.79 Å (98° apart) and 7 La at 3.17 to 3.58 Å"}, "lowest_mixture_of_other_formulas": [{"formula": "La5Sn4", "space_group": "Pnma", "share_of_atoms": 0.562, "formation_energy_eV_per_atom": -0.928, "structure_is_from": "the Materials Project"}, {"formula": "La3Si4", "space_group": "Immm", "share_of_atoms": 0.438, "formation_energy_eV_per_atom": -0.783, "structure_is_from": "Alexandria"}], "energy_above_that_mixture_meV_per_atom": 42}, "structure": {"cell": {"a": 6.33, "b": 4.219, "c": 9.157, "beta": 107.59}, "sites": [["La", "2e", 0.1958, 0.25, 0.4206], ["La", "2e", 0.7262, 0.25, 0.9383], ["Sn", "2e", 0.6324, 0.25, 0.2871], ["Si", "2e", 0.1336, 0.25, 0.7895]], "relaxed_in": "r²SCAN", "before_relaxation": {"source": "a calculated one from the Alexandria database", "space_group": "P2_1/m", "cell": {"a": 6.291, "b": 4.208, "c": 9.164, "beta": 106.77}, "sites": [["La", "2e", 0.193, 0.25, 0.4214], ["La", "2e", 0.7223, 0.25, 0.9393], ["Sn", "2e", 0.6305, 0.25, 0.2882], ["Si", "2e", 0.1274, 0.25, 0.7918]]}}, "notes_on_the_results": {"notes": ["Only some starts reach its moments, and DFT often gives such a metal moments that the real one lacks, so this one's may not be real."]}, "run_times": {"relaxation_and_ground_state": ["The learned potential PET-MAD, first guess at the structure, which DFT may not use (8 atoms): 12 s on 4 vCPUs (AMD EPYC).", "r²SCAN single point, 8 runs (8 atoms): from 9 s (36 k-points, spin-polarised) to 47 s (140 k-points, spin-polarised, light settings) on 4 vCPUs, summing to 3.6 min.", "r²SCAN single point, 8 runs: from 11 s (8 atoms, 392 k-points) to 40 s (16 atoms, 200 k-points, spin-polarised) on 16 vCPUs (AMD EPYC), summing to 3.2 min.", "r²SCAN relaxation, 3 runs (5 steps): from 12 s (8 atoms, 168 k-points) to 31 s (16 atoms, 96 k-points, spin-polarised) on 16 vCPUs (AMD EPYC), summing to 73 s.", "r²SCAN single point with band energies (16 atoms, 200 k-points, bands at 162 k-points, spin-polarised): 87 s on 16 vCPUs (AMD EPYC).", "r²SCAN single point with density of states (16 atoms, 48 k-points, 384-point k-mesh for the density of states, spin-polarised): 30 s on 16 vCPUs (AMD EPYC).", "r²SCAN+SOC single point with density of states (16 atoms, 48 k-points, 384-point k-mesh for the density of states): 2.5 min on 16 vCPUs (AMD EPYC).", "Together these used 2.6 vCPU-hours."]}}